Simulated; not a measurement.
{"formula": "CaLa2VO6", "space_group": "P2_1/c", "property": "phonon spectrum", "method": {"name": "harmonic phonons by finite displacements in r²SCAN+U", "program": "The DFT code for the forces and phonopy 4.13 for the interpolation, with our own scripts for the force constants and sums", "known_error": "In our tests of r²SCAN on magnetic insulators, mostly with a U, the highest optical frequency at Γ, without any longitudinal shift, was typically 1% from the measured one and at worst 35% (17 crystals), and the entropy, which lacks the spins' part, up to 22% too low (4)."}, "notes": ["The force constants are from frozen waves at 8 distinct wavevectors, on a superlattice that is at least 11 Å across.", "The LO–TO splitting is from Born charges and ε∞ found by perturbation theory with PBEsol+U, on the crystal as relaxed in PBEsol+U, with a U of 2.4 eV on V, so the longitudinal modes and the highest frequency are less sure than the rest.", "The sums over the modes are given whether or not the crystal survives to each temperature, and leave out anharmonicity, thermal expansion and the spins' part.", "An instability between the calculated wavevectors could be missed, as could a weak one to a uniform strain.", "The Debye temperature is that of a Debye spectrum with the same mean frequency, and can lie far from the usual one, which rests on the sound waves.", "The dispersion's lines are in the reciprocal axes of the conventional cell, and run from Γ up to the wave that doubles the primitive cell. A point with * is interpolated, which is least sure for the lowest branches, and can make a real mode imaginary. At ζ = 0 the longitudinal modes have their shift for that direction.", "Wavevectors q are in the reciprocal axes of the conventional cell.", "The remaining notes are on the crystal's structure and ground state.", "r²SCAN+U can choose the wrong magnetic order, or give one to a crystal that really has none.", "A U can give moments to a compound with one d electron that really has none, as it does the metal SrVO₃, and VO₂, whose ions really pair."], "caution": "The crystal's structure or ground state is in some doubt; see the notes after the results.", "values": {"has_imaginary_modes": false, "highest_frequency_cm-1": 680, "optical_frequencies_at_gamma_cm-1": [86, 95, 99, 99, 101, 117, 128, 131, 140, 151, 154, 156, 167, 167, 180, 187, 195, 232, 234, 234, 236, 250, 263, 278, 282, 286, 294, 295, 297, 313, 321, 335, 337, 355, 360, 362, 367, 383, 402, 415, 416, 417, 446, 450, 456, 466, 468, 470, 476, 477, 487, 494, 512, 537, 561, 672, 675], "frequencies_at_zone_boundary_cm-1": {"q = (0, 0, 1/2)": [62, 62, 65, 65, 90, 90, 108, 108, 121, 121, 128, 128, 153, 153, 163, 163, 184, 184, 210, 210, 226, 226, 235, 235, 259, 259, 266, 266, 298, 298, 308, 308, 319, 319, 336, 336, 353, 353, 372, 372, 413, 413, 415, 415, 453, 453, 460, 460, 467, 467, 478, 478, 481, 481, 508, 508, 602, 602, 675, 675], "q = (1/2, 1/2, 1/2)": [69, 69, 78, 78, 84, 84, 99, 99, 100, 100, 134, 134, 154, 154, 176, 176, 182, 182, 195, 195, 227, 227, 237, 237, 250, 250, 284, 284, 284, 284, 311, 311, 318, 318, 337, 337, 342, 342, 376, 376, 394, 394, 406, 406, 451, 451, 453, 453, 473, 473, 491, 491, 505, 505, 559, 559, 570, 570, 673, 673], "q = (0, 1/2, 1/2)": [71, 71, 76, 76, 89, 89, 93, 93, 111, 111, 116, 116, 172, 172, 180, 180, 194, 194, 209, 209, 224, 224, 240, 240, 264, 264, 287, 287, 294, 294, 296, 296, 308, 308, 344, 344, 357, 357, 379, 379, 387, 387, 402, 402, 449, 449, 462, 462, 470, 470, 479, 479, 499, 499, 509, 509, 621, 621, 673, 673], "q = (1/2, 0, 0)": [73, 76, 78, 79, 85, 92, 101, 101, 101, 103, 112, 120, 156, 161, 166, 168, 202, 205, 210, 216, 228, 235, 241, 242, 255, 261, 271, 273, 283, 296, 301, 302, 312, 312, 317, 321, 349, 352, 364, 386, 387, 394, 399, 400, 447, 453, 458, 467, 469, 470, 476, 477, 497, 508, 509, 533, 618, 640, 678, 679], "q = (1/2, 1/2, 0)": [73, 73, 81, 81, 84, 84, 94, 94, 102, 102, 120, 120, 171, 171, 181, 181, 187, 187, 199, 199, 216, 216, 240, 240, 261, 261, 273, 273, 283, 283, 307, 307, 328, 328, 339, 339, 346, 346, 379, 379, 380, 380, 402, 402, 451, 451, 458, 458, 477, 477, 483, 483, 522, 522, 539, 539, 579, 579, 675, 675], "q = (0, 1/2, 0)": [74, 74, 85, 85, 87, 87, 99, 99, 106, 106, 117, 117, 159, 159, 180, 180, 188, 188, 211, 211, 223, 223, 242, 242, 268, 268, 280, 280, 291, 291, 301, 301, 306, 306, 339, 339, 375, 375, 379, 379, 385, 385, 401, 401, 457, 457, 462, 462, 471, 471, 475, 475, 494, 494, 514, 514, 617, 617, 671, 671], "q = (1/2, 0, 1/2)": [81, 81, 82, 82, 86, 86, 92, 92, 102, 102, 129, 129, 153, 153, 166, 166, 192, 192, 218, 218, 226, 226, 248, 248, 252, 252, 281, 281, 288, 288, 297, 297, 307, 307, 332, 332, 347, 347, 379, 379, 391, 391, 398, 398, 449, 449, 457, 457, 471, 471, 478, 478, 504, 504, 524, 524, 629, 629, 678, 678]}, "dispersion_cm-1": {"(ζ, 0, 0)": {"ζ = 0": [0, 0, 0, 86, 95, 99, 101, 101, 117, 129, 131, 143, 151, 156, 166, 167, 179, 187, 195, 198, 232, 233, 234, 236, 252, 270, 278, 282, 289, 295, 297, 309, 313, 324, 335, 337, 355, 362, 363, 374, 402, 415, 416, 417, 446, 450, 456, 458, 468, 470, 473, 476, 487, 494, 500, 537, 561, 630, 672, 675], "ζ = 1/4*": [45, 61, 78, 83, 85, 89, 96, 101, 110, 115, 119, 139, 151, 165, 172, 176, 185, 187, 193, 202, 222, 230, 238, 252, 255, 269, 272, 278, 292, 297, 302, 308, 309, 318, 323, 336, 347, 347, 367, 378, 391, 397, 403, 413, 449, 451, 459, 462, 464, 474, 476, 481, 497, 500, 507, 518, 605, 630, 675, 677], "ζ = 1/2": [73, 76, 78, 79, 85, 92, 101, 101, 101, 103, 112, 120, 156, 161, 166, 168, 202, 205, 210, 216, 228, 235, 241, 242, 255, 261, 271, 273, 283, 296, 301, 302, 312, 312, 317, 321, 349, 352, 364, 386, 387, 394, 399, 400, 447, 453, 458, 467, 469, 470, 476, 477, 497, 508, 509, 533, 618, 640, 678, 679]}, "(0, ζ, 0)": {"ζ = 0": [0, 0, 0, 86, 95, 99, 100, 101, 117, 129, 131, 140, 151, 154, 158, 167, 179, 182, 195, 196, 233, 234, 236, 250, 254, 263, 282, 286, 292, 294, 295, 305, 321, 321, 335, 337, 355, 360, 367, 383, 402, 404, 415, 416, 442, 450, 456, 456, 466, 468, 476, 477, 482, 494, 512, 537, 561, 624, 672, 675], "ζ = 1/4*": [47, 50, 70, 86, 91, 93, 99, 103, 114, 119, 121, 135, 146, 164, 166, 175, 185, 189, 191, 204, 223, 224, 248, 249, 255, 262, 282, 285, 289, 289, 303, 304, 320, 320, 331, 334, 362, 365, 374, 386, 393, 398, 408, 408, 448, 452, 460, 462, 463, 467, 478, 481, 483, 495, 509, 530, 583, 626, 672, 674], "ζ = 1/2": [74, 74, 85, 85, 87, 87, 99, 99, 106, 106, 117, 117, 159, 159, 180, 180, 188, 188, 211, 211, 223, 223, 242, 242, 268, 268, 280, 280, 291, 291, 301, 301, 306, 306, 339, 339, 375, 375, 379, 379, 385, 385, 401, 401, 457, 457, 462, 462, 471, 471, 475, 475, 494, 494, 514, 514, 617, 617, 671, 671]}, "(0, 0, ζ)": {"ζ = 0": [0, 0, 0, 86, 95, 99, 101, 101, 117, 129, 131, 151, 154, 156, 159, 167, 179, 187, 192, 195, 232, 233, 234, 236, 253, 264, 278, 282, 290, 295, 297, 313, 319, 331, 335, 337, 355, 361, 362, 381, 402, 415, 416, 417, 437, 446, 451, 456, 468, 470, 473, 476, 487, 494, 509, 537, 561, 604, 672, 675], "ζ = 1/4*": [34, 35, 61, 82, 87, 91, 104, 107, 113, 123, 131, 143, 154, 156, 161, 167, 179, 191, 198, 200, 225, 231, 232, 248, 249, 262, 270, 276, 286, 301, 302, 315, 318, 324, 335, 338, 350, 361, 369, 374, 409, 413, 414, 417, 445, 449, 454, 458, 467, 468, 475, 476, 485, 490, 508, 519, 583, 606, 673, 675], "ζ = 1/2": [62, 62, 65, 65, 90, 90, 108, 108, 121, 121, 128, 128, 153, 153, 163, 163, 184, 184, 210, 210, 226, 226, 235, 235, 259, 259, 266, 266, 298, 298, 308, 308, 319, 319, 336, 336, 353, 353, 372, 372, 413, 413, 415, 415, 453, 453, 460, 460, 467, 467, 478, 478, 481, 481, 508, 508, 602, 602, 675, 675]}}, "density_of_states": {"bin_width_cm-1": 40, "percent_of_modes": [0, 5, 12, 4, 9, 7, 8, 10, 7, 8, 3, 11, 7, 2, 1, 2, 3]}, "mean_frequency_cm-1": 308, "mean_frequency_by_element_cm-1": {"Ca": 271, "La": 125, "V": 305, "O": 375}, "debye_temperature_of_the_mean_frequency_K": 590, "widest_gap_cm-1": 20, "branch_groups": [{"branches": 44, "range_cm-1": [0, 417], "kinetic_energy_percent": {"O": 48, "La": 27, "Ca": 13, "V": 12}}, {"branches": 14, "range_cm-1": [437, 651], "kinetic_energy_percent": {"O": 92}}, {"branches": 2, "range_cm-1": [671, 680], "kinetic_energy_percent": {"O": 98}}], "zero_point_energy_meV_per_atom": 57.2, "vibrational_free_energy_meV_per_atom": {"50 K": 57, "100 K": 55, "200 K": 44, "298 K": 26, "600 K": -70, "1000 K": -253}, "vibrational_entropy_J_per_K_mol_atoms": {"50 K": 1.6, "100 K": 5.8, "200 K": 14.6, "298 K": 22.0, "600 K": 37.6, "1000 K": 49.9}, "isochoric_heat_capacity_J_per_K_mol_atoms": {"50 K": 3.5, "100 K": 8.9, "200 K": 16.7, "298 K": 20.3, "600 K": 23.6, "1000 K": 24.4}, "isochoric_specific_heat_at_298_K_J_per_g_K": 0.437, "mean_on_site_force_constant_N_per_m": {"Ca": 191, "La": 177, "V": 331, "O": 153}, "rms_displacement_along_one_axis_at_298_K_Å": {"Ca": 0.071, "La": 0.078, "V": 0.064, "O": 0.09}, "rms_displacement_along_one_axis_at_0_K_Å": {"Ca": 0.043, "La": 0.035, "V": 0.037, "O": 0.059}, "rms_displacement_by_axis_at_298_K_Å": {"Ca": {"a": 0.07, "b": 0.072, "c": 0.073}, "La": {"a": 0.077, "b": 0.077, "c": 0.079}, "V": {"a": 0.063, "b": 0.066, "c": 0.064}, "O": {"a": 0.087, "b": 0.089, "c": 0.092}}}, "structure": {"cell": {"a": 5.637, "b": 5.831, "c": 9.848, "beta": 124.14}, "sites": [["Ca", "2a", 0, 0, 0], ["La", "4e", 0.2615, 0.0524, 0.7503], ["V", "2d", 0.5, 0, 0.5], ["O", "4e", 0.165, 0.0407, 0.2699], ["O", "4e", 0.2751, 0.6778, 0.0469], ["O", "4e", 0.3808, 0.2186, 0.062]], "relaxed_in": "r²SCAN+U (U = 1 eV on V)", "starting_structure": "a calculated one from the Alexandria database"}, "ground_state": {"method": "r²SCAN+U", "program": "dft", "energy_above_hull_meV_per_atom": 25, "magnetic_order": "ferromagnetic", "kind_of_order_is_decided_in_this_method": false}, "notes_on_the_results": {"notes": ["The optical frequencies at Γ are without the shift of the longitudinal modes, which takes none above the highest.", "The zone's boundary is listed only where a wave doubles the cell. The softest mode there has 68% of its kinetic energy on La and 19% on O, and moves the atoms mostly along a.", "The forces are those of its calculated ferromagnetic order at 0 K.", "The remaining notes are on the crystal's structure and ground state.", "The magnetic order is undecided, since the lowest states are too close to rank with confidence.", "The gap depends on the order: in r²SCAN+U and on the same k-points, another state, with opposed spins and no net moment, has a gap that is 0.20 eV wider."]}, "run_times": {"this_property": ["r²SCAN+U single point, 146 runs (spin-polarised): from 22 s (20 atoms, 96 k-points) to 3.4 min (40 atoms, 48 k-points) on 16 vCPUs, summing to 3.9 h.", "PBEsol+U single point, 4 runs (20 atoms, spin-polarised): from 13 s (24 k-points, light settings) to 28 s (36 k-points) on 4 vCPUs (AMD EPYC), summing to 76 s.", "PBEsol+U single point (20 atoms, 150 k-points, spin-polarised): 21 s on 16 vCPUs (AMD EPYC).", "PBEsol+U search for the lowest filling of the orbitals, 2 runs (20 atoms, 12 k-points, spin-polarised, light settings): 13 s to 2.3 min each on 4 vCPUs (AMD EPYC).", "PBEsol+U relaxation (20 atoms, 36 k-points, spin-polarised, 6 steps): 15 s on 16 vCPUs (Intel Xeon).", "PBEsol+U single point with band energies, 2 runs (20 atoms, 150 k-points, spin-polarised): 15 s (bands at 20 k-points) and 28 s (bands at 98 k-points) on 16 vCPUs (AMD EPYC).", "PBEsol+U DFPT permittivity and Born charges with their ground state (20 atoms, 96 k-points, further k-points of its own for the field's response, spin-polarised): 1.9 min on 16 vCPUs (AMD EPYC).", "phonopy, phonon spectrum and thermal properties from given force constants (20 atoms): 6 s on 4 vCPUs (AMD EPYC).", "phonopy, phonon density of states from given force constants (20 atoms): 3 s on 4 vCPUs (AMD EPYC).", "phonopy, phonon dispersion from given force constants (20 atoms): 2 s on 4 vCPUs (AMD EPYC).", "Together these used 63 vCPU-hours."]}}